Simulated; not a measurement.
{"material": "GaSe on BiTeI", "family": "stacked monolayers of unlike semiconductors", "design": {"first": "BiTeI", "second": "GaSe"}, "method": "VASP, version 6.6.1. Each free sheet is relaxed in r²SCAN+rVV10 within its structure type, after a rough relaxation in PBEsol. Its band edges against the vacuum are HSE06's, plus the shift that spin–orbit coupling gives them in r²SCAN. A common cell of the two, strained by up to about 3% and relaxed in r²SCAN+rVV10, gives the binding energy, the spacing, and the dipole that joining makes, which is added to the free sheets' offsets.", "check_against_measurements": {"summary": "No barrier for electrons was scored against a measurement in this family. Five between dichalcogenides of Mo, W or Pt were missed by 0.07 eV on average (Baranowski 2017, Li 2021, Catanzaro 2023, Zhao 2024, Zhang 2025). The one that was found for another sheet, from MoS₂ into BN, is converted from two measurements for holes that disagree (Xing 2020, Huberich 2026), and the calculation is 1.3 eV under their mean. The barrier for holes failed its check, mostly through doubtful measurements that it missed by up to 2.8 eV, as from WSe₂ into SnS₂ (Zribi 2019). It was 0.4 to 0.5 eV too small into BN from three dichalcogenides (Ulstrup 2019, Sushko 2020, Magorrian 2022), and 0.4 too large from MoSe₂ into PbI₂ (Xiao 2020). From WS₂ into GaS it is 0.97 eV, against 0.58 for stoichiometric GaS and 0.92 for a sulphur-poor film (Lu 2021). The least change below is a guess from those misses. No binding energy was checked.", "properties": {"barrier for electrons": {"bar": "unchecked", "least_change_taken_as_resolved": "0.6 eV"}}, "failed": {"barrier for holes": "an error in a change of 1.12 eV, against a bar of 0.35 and 1.07 for predicting no change, mostly through three doubtful measurements among nine"}}, "no_result": "The search for the sheets' spacing did not settle.", "run_times": ["r²SCAN+rVV10 relaxation of a free sheet in VASP, on 7×7 k-points (3 atoms): 707 s on 16 vCPUs (AMD EPYC).", "r²SCAN and HSE06 bands of a free sheet in VASP, on 12×12 k-points, 2 runs (3 to 4 atoms): 196 to 232 s each on 16 vCPUs (AMD EPYC).", "r²SCAN bands of a free sheet with spin–orbit coupling in VASP, on 24×24 k-points, 2 runs (3 to 4 atoms): 278 to 494 s each on 16 vCPUs (AMD EPYC).", "r²SCAN+rVV10 relaxation of a free sheet in VASP, on 9×9 k-points (4 atoms): 320 s on 16 vCPUs (AMD EPYC).", "a step, with no result: 3,588 s on 16 vCPUs (AMD EPYC)."]}